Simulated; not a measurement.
{"formula": "TaVW2S8", "space_group": "Pmm2", "property": "band gap", "method": {"name": "HSE06, without phonons or spin–orbit coupling", "program": "dft", "known_error": "In our tests HSE06 left no gap in two magnets that are measured to have one of about 1 eV or more."}, "notes": ["The calculation keeps the crystal's symmetry, so it could miss a gap that needs orbitals or charges to order, or atoms to pair.", "Spin–orbit coupling, which is left out, can open a gap in a partly filled 4d or 5d shell.", "An atomic sphere holds only a third to three quarters of a 4d or 5d ion's spin.", "The remaining notes are on the crystal's structure and ground state.", "Without a U, r²SCAN+rVV10 can turn an insulating sulfide or selenide with moments into a metal, as r²SCAN did GaV₄S₈ in our tests, though most such metals had no gap in HSE06 either.", "r²SCAN+rVV10 can give a metal moments that are too large, or that the real one lacks, and can choose the wrong order."], "caution": "The crystal's structure or ground state is in some doubt; see the notes after the results.", "structure": {"cell": {"a": 3.211, "b": 12.263, "c": 5.581}, "sites": [["Ta", "1a", 0, 0, 0], ["V", "1d", 0.5, 0.5, 0.1531], ["W", "1b", 0, 0.5, 0.6701], ["W", "1c", 0.5, 0, 0.492], ["S", "2g", 0, 0.126, 0.6582], ["S", "2g", 0, 0.377, 0.0013], ["S", "2h", 0.5, 0.1286, 0.1657], ["S", "2h", 0.5, 0.3776, 0.4916]], "relaxed_in": "r²SCAN+rVV10", "starting_structure": "a calculated one, made by putting other elements into a structure from the Materials Project or the Crystallography Open Database and relaxing it with the learned potential PET-OMat"}, "values": {"band_gap_eV": 0.0, "sizes_of_the_largest_moments_within_atomic_spheres_μB": {"V": 0.91, "W": 0.22}}, "ground_state": {"method": "r²SCAN+rVV10", "program": "dft", "energy_above_hull_meV_per_atom": 40, "band_gap_eV": 0.0, "band_gap_with_spin_orbit_eV": 0.0, "magnetic_order": "antiferromagnetic", "kind_of_order_is_decided_in_this_method": false}, "notes_on_the_results": {"notes": ["The remaining notes are on the crystal's structure and ground state.", "The magnetic order is undecided, since the lowest states are too close to rank with confidence."]}, "run_times": {"this_property": ["HSE06 single point with band energies (24 atoms, 48 k-points, bands at 4 k-points, spin-polarised): 3.1 min on 32 vCPUs (AMD EPYC).", "PBEsol+U single point, 4 runs (24 atoms, 6 k-points, spin-polarised): 10 to 17 s each on 4 vCPUs, summing to 53 s.", "PBEsol+U search for the lowest filling of the orbitals (24 atoms, 6 k-points, spin-polarised, light settings): 3.6 min on 4 vCPUs (Intel Xeon 6975P-C).", "HSE06 single point with band energies, with its SCF unconverged, 2 runs (24 atoms, 48 k-points, bands at 4 k-points, spin-polarised): 3.0 to 5.3 min each on 32 vCPUs (AMD EPYC).", "Together these used 6.4 vCPU-hours."]}}